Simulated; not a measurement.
{"formula": "CrFeRuGe", "space_group": "F-43m", "property": "magnetic moments under pressure", "method": {"name": "r²SCAN, from cells of slightly less and more volume with the shape and atoms relaxed, at 0 K", "program": "dft", "known_error": "In our tests of r²SCAN on three strongly magnetic metals, the net moment's fall with pressure was within 12% of the measured one in two of them, but three times too small in YFe₂, and in 29 crystals whose d ln m/d ln V was 1 or more, another meta-GGA found no magnetic order in half, and typically differed by a factor of two in the rest."}, "notes": ["The remaining notes are on the crystal's structure and ground state.", "r²SCAN puts the magnetic metals Cr, Fe and Co too low in energy beside many of their compounds, so one that has been made can seem unstable, most of all where that element is among its competing phases.", "r²SCAN can give a metal moments that are too large, or that the real one lacks, and can choose the wrong order."], "caution": "The crystal's structure or ground state is in some doubt; see the notes after the results.", "structure": {"cell": {"a": 5.842}, "sites": [["Cr", "4a", 0, 0, 0], ["Fe", "4c", 0.25, 0.25, 0.25], ["Ru", "4d", 0.75, 0.75, 0.75], ["Ge", "4b", 0.5, 0.5, 0.5]], "relaxed_in": "r²SCAN", "starting_structure": "a calculated one from the Open Quantum Materials Database"}, "values": {"log_moment_slope_with_log_volume": 3.22, "hydrostatic_bulk_modulus_GPa": 207}, "ground_state": {"method": "r²SCAN", "program": "dft", "energy_above_hull_meV_per_atom": 153, "magnetic_order": "antiferromagnetic"}, "notes_on_the_results": {"notes": ["With 2% less and more volume (steps of 0.02 in ln V), and the shape and atoms relaxed, in the same magnetic order, the pressure changes by +4.44 and −3.86 GPa, which is a bulk modulus of 207 GPa.", "The integral of the spin density's size, which is 0.90 μB per atom, changes by −5.98% when squeezed and by +6.92% when stretched, so d ln m/d ln V is 3.22.", "The remaining notes are on the crystal's structure and ground state.", "In its magnetic order, a distortion shifts atoms by up to 0.02 Å, which is averaged out in the structure that is given."]}, "run_times": {"this_property": ["r²SCAN relaxation in a fixed cell, 5 runs (8 atoms, 864 k-points, spin-polarised): from 21 s (1 step) to 45 s (4 steps) on 16 vCPUs (Intel Xeon), summing to 2.5 min."]}}